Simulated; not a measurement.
{"formula": "Zn3(AsO4)2·4H2O", "space_group": "P-1", "property": "band gap", "method": {"name": "HSE06, without phonons or spin–orbit coupling, but for the values that name the coupling", "program": "dft"}, "notes": ["Coordinates of k are in the reciprocal axes of the conventional cell."], "values": {"band_gap_eV": 5.19, "gap_type": "indirect", "valence_top_at": "zone-boundary point k = (0.5, −0.5, 0)", "conduction_bottom_at": "Γ", "least_direct_gap_eV": 5.24, "least_direct_gap_at": "Γ", "band_gap_with_spin_orbit_eV": 5.19}, "structure": {"cell": {"a": 5.412, "b": 5.945, "c": 7.604, "alpha": 92.82, "beta": 94.98, "gamma": 90.96}, "sites": [["Zn", "1a", 0, 0, 0], ["Zn", "2i", 0.3133, 0.2407, 0.3979], ["H", "2i", 0.2462, 0.3949, 0.0312], ["H", "2i", 0.2481, 0.7692, 0.7734], ["H", "2i", 0.264, 0.3005, 0.8342], ["H", "2i", 0.3972, 0.7716, 0.9605], ["As", "2i", 0.164, 0.7391, 0.3696], ["O", "2i", 0.1395, 0.3052, 0.6065], ["O", "2i", 0.1894, 0.9732, 0.2486], ["O", "2i", 0.2291, 0.7617, 0.901], ["O", "2i", 0.2778, 0.5147, 0.2622], ["O", "2i", 0.2747, 0.2587, 0.9583], ["O", "2i", 0.33, 0.8031, 0.5645]], "relaxed_in": "r²SCAN", "starting_structure": "a calculated one from the Materials Project"}, "ground_state": {"method": "r²SCAN", "program": "dft", "energy_above_hull_meV_per_atom": 0, "band_gap_eV": 3.82, "magnetic_order": "none"}, "notes_on_the_results": {"notes": ["Spin–orbit coupling doesn't change the gap in r²SCAN on this structure, and so is taken not to change HSE06's."], "on_the_method": {"known_error": "In our tests on crystals other than halides to which it gave 4 to 6 eV, HSE06 missed 14 measured band gaps by 0.4 eV on average, nearly always too narrow, and 28 edges of absorption by as much, either way."}}, "run_times": {"this_property": ["HSE06 single point with band energies (25 atoms, 24 k-points, bands at 5 k-points): 25 s on 16 vCPUs (AMD EPYC).", "r²SCAN+SOC single point with band energies (25 atoms, 40 k-points, with a search for the band edges over many further k-points): 14 s on 16 vCPUs (AMD EPYC).", "Together these used 10 vCPU-minutes.", "Of these, the runs added for a study of the band edges with spin–orbit coupling (methods run: r²SCAN+SOC) used 3.7 vCPU-minutes.", "A calculation may also rest on runs that weren't added for it."]}}